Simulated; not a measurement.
{"formula": "V3MoFe2", "space_group": "P4/mmm", "property": "optical response and colour of a metal", "method": {"name": "r²SCAN", "program": "dft", "known_error": "In our tests on 21 metals, its reflectance near 633 nm missed the measured one by 4 percentage points in the median, but by 19 to 28 in copper, TiN and AuAl₂, and in an earlier test by 38 in VN."}, "notes": ["The spectrum is that of independent particles, without local fields or spin–orbit coupling. The free electrons' damping isn't calculated, but taken as 0.1 eV. The transitions between bands are smeared by 0.1 eV, and their lifetimes, which would smooth peaks and dips, are left out.", "A reflectance is a flat surface's at normal incidence, and the colour is that of its mirror reflection in daylight. They and ε are means over polarisations. The film is free-standing and has that mean ε, and the sunlight is AM1.5G. The sphere is far smaller than the wavelength, and a value for a range is a mean over photon energy. The dip is the lowest clear local minimum from 390 to 750 nm, and its place is only rough.", "These are the figures of the magnetic order that is given, and can change much with that order. The plasma energy and colour can be far off if the moments are false.", "The lowest plasmon is taken as the first energy at which ε₁ rises through zero with an ε₂ under 2, or under 5 if that zero is sharp. The strongest peak of energy loss can lie far higher. Over 8 eV ε₁ often grazes zero, so the plasmon can be many eV wide, and another zero could have counted. Its energy hasn't been tested against measurement.", "The remaining notes are on the crystal's structure and ground state.", "r²SCAN puts the magnetic metals Cr, Fe and Co too low in energy beside many of their compounds, so one that has been made can seem unstable, most of all where that element is among its competing phases.", "r²SCAN can give a metal moments that are too large, or that the real one lacks, and can choose the wrong order."], "values": {"unscreened_plasma_energy_of_free_electrons_eV": 5.18, "polarisation_of_plasmon_and_onset": "none, as they are those of the mean ε", "lowest_plasmon_eV": 13.18, "interband_onset_eV": null, "reflectance_percent": {"450 nm": 57, "550 nm": 57, "633 nm": 57, "650 nm": 57}, "permittivity_at_633_nm": {"ε1": 5.2, "ε2": 29}, "dip_in_reflectance": {"wavelength_nm": 400, "reflectance_percent": 54}, "interband_ε2": {"0.5 eV": 53, "0.75 eV": 39, "1 eV": 39, "1.25 eV": 33, "1.5 eV": 27, "2 eV": 28, "3 eV": 22, "5 eV": 11}, "colour_CIELAB": {"L*": 80, "a*": -1, "b*": 1, "C*": 1}, "sunlight_absorbed_by_an_opaque_piece_percent": 39, "daylight_through_a_10_nm_film_percent": 15, "width_of_hyperbolic_range_eV": 0.0, "absorption_of_a_small_sphere_in_water_um2_per_um3": {"400 to 700 nm": 9.8, "700 to 1350 nm": 4.5}, "mean_interband_ε2_from_800_to_2500_nm": 37}, "structure": {"cell": {"a": 3.003, "c": 8.833}, "sites": [["V", "1a", 0, 0, 0], ["V", "2g", 0, 0, 0.329], ["Mo", "1d", 0.5, 0.5, 0.5], ["Fe", "2h", 0.5, 0.5, 0.163]], "relaxed_in": "r²SCAN", "starting_structure": "a calculated one from the Alexandria database"}, "ground_state": {"method": "r²SCAN", "program": "dft", "energy_above_hull_meV_per_atom": 57, "magnetic_order": "ferrimagnetic"}, "notes_on_the_results": {"notes": ["The free electrons' plasma energy is 5.18 eV (5.2 across c and 5.1 along c). The mean ε₁ first rises through zero at 1.49 eV, but with an ε₂ of 28 that is too damped to count as a plasmon. The lowest zero that is sharp, or has little loss, is the plasmon at 13.18 eV.", "The mean ε₂ of the transitions between bands is already over 1 at 0.3 eV, the lowest energy that is looked at, so no onset is given. A clear window, in which it stays under 1 just above the plasmon, is looked for only where the plasmon lies under 5 eV.", "At 633 nm, depending on the polarisation, it reflects 58% across c and 55% along c, a contrast of 3 points.", "The absorption of a small sphere of it in water has no strong, clear peak between 0.5 and 5 eV, but rises to 41 μm² per μm³ by 5 eV. The sphere's plasmon needs ε₁ near −3.5 and a small ε₂.", "From 2.64 eV to 2.91 eV, ε₁ is negative for one polarisation and positive for another, and that is the widest of several such stretches. But to count as hyperbolic it has to be larger in size than ε₂ in both, and no such range is 0.05 eV wide. Within that stretch it comes nearest at 2.80 eV, where ε is −0.75 + 23i across c and 1.1 + 25i along c."]}, "run_times": {"this_property": ["r²SCAN single point with independent-particle optics (6 atoms, 1,024 k-points, 101 bands, k·p interpolation between the k-points, spin-polarised): 4.5 min on 4 vCPUs (Intel Xeon)."]}}